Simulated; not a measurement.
{"formula": "PbMnNpO5", "space_group": "P-1", "property": "Bader charges", "method": {"name": "r²SCAN+U (U = 1.7 eV on Mn and 1 eV on Np), with Bader's analysis of the density", "program": "our DFT code", "known_error": "In our tests on over 100 crystals, our DFT code's and VASP's mean charges of an element differed by 0.01 e in the median, and by about 0.3 e at most, in perchlorates, where our DFT code's match a calculation with all the electrons."}, "notes": ["Sites are numbered by element in the order of the structure's list, and are given only where an element's atoms differ by 0.05 e or more.", "A Bader charge is not an oxidation state: in a salt it's usually smaller, and in an alloy it also counts how the atoms share the space.", "Our own script averages the atoms' charges, and gives any maximum of the density on a bond between two like atoms of a non-metal or metalloid to those atoms.", "The values leave out spin–orbit coupling.", "The remaining notes are on the crystal's structure and ground state.", "The ground state's moments on neptunium are the spins alone, without the orbital moments that spin–orbit coupling brings. The real moments on neptunium, and their order, may be quite different, or they may vanish.", "An order of f orbitals can distort a crystal far more here than it really does.", "In our tests on oxides, the gap in r²SCAN with a U missed measured ones by 0.5 eV on average, and was about as often too wide as too narrow.", "With spin–orbit coupling a gap in r²SCAN+U is usually too narrow, so it needn't be nearer the real one than the gap without.", "r²SCAN+U can choose the wrong magnetic order, or give one to a crystal that really has none."], "caution": "The crystal's structure or ground state is in some doubt; see the notes after the results.", "structure": {"cell": {"a": 5.926, "b": 6.326, "c": 7.954, "alpha": 100.39, "beta": 110.08, "gamma": 108.38}, "sites": [["Pb", "2i", 0.081, 0.4432, 0.7575], ["Mn", "2i", 0.3984, 0.0307, 0.7077], ["Np", "1a", 0, 0, 0], ["Np", "1h", 0.5, 0.5, 0.5], ["O", "2i", 0.2058, 0.8507, 0.1718], ["O", "2i", 0.2068, 0.3519, 0.2238], ["O", "2i", 0.2699, 0.093, 0.9089], ["O", "2i", 0.2701, 0.6949, 0.5425], ["O", "2i", 0.2926, 0.2511, 0.5749]], "relaxed_in": "r²SCAN+U (U = 1.7 eV on Mn and 1 eV on Np)", "starting_structure": "a calculated one from the Alexandria database"}, "values": {"mean_charges_e": {"Pb": 1.42, "Mn": 1.55, "Np": 2.83, "O": -1.16}, "charges_of_unlike_sites_e": {"O1": -1.18, "O2": -1.14, "O3": -1.11, "O4": -1.23, "O5": -1.13}, "mean_basin_volumes_Å3": {"Pb": 24.0, "Mn": 12.2, "Np": 14.1, "O": 15.1}}, "ground_state": {"method": "r²SCAN+U", "program": "our DFT code", "energy_above_hull_meV_per_atom": 108, "magnetic_order": "ferromagnetic"}, "notes_on_the_results": {"notes": ["The remaining notes are on the crystal's structure and ground state.", "The crystal's relaxation began in space group C2/c with 16 atoms in the primitive cell, and didn't keep that symmetry.", "The gap depends on the magnetic order: on the k-points of the final runs in r²SCAN+U, an order with opposed spins at +6.9 meV per Mn or Np atom has a gap about 0.3 eV wider than the given order's."]}, "run_times": {"this_property": ["Our DFT code, r²SCAN+U single point with Bader charges (32 atoms, 90 k-points, spin-polarised): 4.4 min on 16 vCPUs (Intel Xeon)."]}}